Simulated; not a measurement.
{"material": "amorphous B₄₂Si₄₀Al₁₁Zn₇ oxide", "nominal_atomic_percent": {"Al": 4.13, "B": 15.76, "O": 62.48, "Si": 15.01, "Zn": 2.63}, "how_its_cells_were_made": "The learned potential PET-MAD-S 1.6 cooled 6 melts of about 100 atoms (starting temperature 3800 to 4300 K) at 110 to 120 K/ps, with its pressure corrected to DFT's, to 45% of their starting temperature, and then to 300 K in a few ps. VASP, in r²SCAN+rVV10 without spin, then relaxed each glass's atoms and volume at 0 K. Springs kept the hot anions from pairing. So fast a quench leaves more disorder than a real glass has, and the composition may really crystallise or unmix.", "cell": "Number 4 of 6. One cell's values scatter about the glass's.", "atoms_in_the_cell": {"Al": 4, "B": 16, "O": 63, "Si": 15, "Zn": 3}, "structure": {"method": "A learned potential's quench, last relaxed in r²SCAN+rVV10 by our DFT code.", "cubic_cell_side_angstrom": 11.24, "positions_angstrom": {"Al": [[4.17, 8.53, 10.76], [10.21, 0.55, 0.6], [2.25, 6.3, 0.55], [6.83, 6.49, 7.33]], "B": [[4.85, 8.04, 4.11], [0.65, 10.35, 3.26], [3.51, 4.14, 1.49], [1.8, 3.93, 3.25], [4.41, 6.56, 5.97], [0.2, 2.75, 7.89], [2.97, 4.65, 5.31], [3.09, 0.37, 7.43], [1.53, 8.21, 9.87], [5.3, 10.77, 6.73], [10.83, 5.49, 1.27], [5.63, 10.54, 9.25], [8.9, 6.38, 0.42], [0.9, 2.09, 10.29], [8.25, 8.63, 6.14], [10.01, 8.98, 4.3]], "O": [[10.84, 5.62, 2.65], [4.67, 9.67, 9.54], [6.88, 7.23, 8.88], [8.31, 6.56, 2.99], [7.22, 2.34, 9.43], [3.34, 4.71, 0.17], [3.6, 9.43, 0.92], [1.33, 2.86, 7.12], [0.45, 8.38, 10.65], [1.88, 11.23, 7.86], [0.26, 2.72, 9.25], [0.31, 1.12, 10.98], [8.77, 0.25, 8.87], [6.82, 3.37, 0.51], [10.09, 1.51, 2.14], [6.11, 4.9, 9.73], [3.07, 4.04, 8.74], [6.1, 5.17, 2.27], [1.7, 8.72, 8.63], [8.85, 9.23, 5.02], [9.59, 5.23, 0.68], [9.53, 5.35, 4.97], [2.6, 7.49, 10.42], [5.18, 7.15, 10.94], [6.87, 2.59, 2.91], [9.55, 7.57, 0.62], [6.48, 11.1, 10.19], [10.44, 7.71, 4.1], [0.99, 2.99, 2.69], [3.94, 8.93, 3.56], [5.82, 7.39, 3.47], [3.59, 1.62, 7.66], [10.8, 10.12, 7.85], [9.24, 0.63, 5.99], [8.38, 3.08, 5.48], [4.76, 2.76, 10.26], [1.56, 9.43, 2.82], [7.62, 6.34, 0.03], [7.5, 7.56, 6.07], [6.9, 5.16, 4.7], [5.88, 10.97, 7.94], [9.31, 9.07, 9.72], [1.37, 9.31, 6.07], [7.87, 5.11, 7.13], [8.56, 1.05, 0.11], [10.66, 10.06, 3.79], [5.95, 10.64, 5.58], [0.7, 5.58, 0.52], [2.63, 4.62, 2.37], [2.18, 2.48, 10.69], [10.24, 10.09, 0.77], [8.33, 9.41, 7.29], [1.91, 4.19, 4.57], [4.59, 7.91, 5.48], [3.4, 5.94, 5.23], [3.57, 3.78, 6.18], [2.7, 7.21, 1.93], [0.98, 0.44, 3.19], [5.15, 6.1, 6.93], [10.25, 2.7, 7.26], [4.47, 3.26, 1.77], [10.75, 2.25, 4.65], [3.87, 10.72, 6.68]], "Si": [[8.18, 4.68, 5.63], [6.43, 6.47, 10.2], [9.31, 10.03, 8.42], [10.17, 8.82, 11.07], [2.92, 8.77, 2.2], [6.81, 6.09, 3.39], [0.05, 1.78, 3.23], [6.27, 3.38, 10.22], [9.78, 6.29, 3.69], [1.1, 9.8, 7.56], [7.73, 0.87, 9.94], [3.33, 3.48, 10.22], [9.65, 2.15, 5.86], [2.89, 3.07, 7.44], [6.07, 3.58, 1.96]], "Zn": [[7.69, 11.11, 5.68], [8.23, 2.01, 1.82], [3.08, 9.28, 5.41]]}}, "density": {"method": "The volume that VASP's r²SCAN+rVV10 gave after the learned potential's quench.", "known_error": "It was 4% from the measured density (root mean square) in 45 oxide glasses and dense films.", "g_per_cm3": 2.23}, "thermal_conductivity": {"method": "Calculated by the harmonic theory of Allen and Feldman, in r²SCAN+rVV10 without spin, by our plane-wave PAW DFT code. That relaxed the cell's atoms again at its volume, to 0.003 eV/Å, and found its force constants by perturbation theory, at 500 eV and Γ. They were interpolated to 4×4×4 wavevectors, with the long-ranged forces of the Born charges. A mode's diffusivity sums its couplings to the others by the heat flux, and we gave that sum's delta function a Gaussian's standard deviation of 1.7 meV, which is four spacings of the lower half of the modes. The modes have Bose–Einstein statistics, and the structure is frozen at every temperature. Anharmonicity, the long free paths of sound waves, any electrons' heat and a film's interfaces are left out.", "known_error": "It usually reads low, and it failed its check on films. For about 55 bulk oxide glasses at room temperature, it gave a median 0.8 of the measured value, and 0.65 to 1.1 for eight in ten. About a quarter of those were measured as diffusivities, which we multiplied by our own heat capacities. For 19 oxide and nitride films the median was 0.8 too, but that range was 0.5 to 1.6, and it predicted the changes between one laboratory's films no better than assuming none. In–Zn and In–Ga–Zn oxides read 0.45 to 0.75, and no oxide of Hf or Zr could be checked. Other temperatures are nearly unchecked, and the cold values can be much lower still, as Si₃N₄'s was at 100 K.", "at_300_k_w_per_m_k": 0.662, "along_x_y_and_z_at_300_k_w_per_m_k": [0.828, 0.588, 0.569], "by_temperature_w_per_m_k": {"100 K": 0.342, "150 K": 0.461, "200 K": 0.547, "250 K": 0.611, "300 K": 0.662, "400 K": 0.734, "500 K": 0.782, "600 K": 0.815}}, "dielectric_response": {"method": "Perturbation theory in r²SCAN+rVV10 by our DFT code, on a shifted 2×2×2 mesh, with the ions' part from the harmonic modes at Γ. One soft mode can dominate that part in a cell.", "known_error": "These weren't themselves checked against measurements. In 356 oxide cells both constants were a median 2% above those of a method in VASP, whose static constant erred by about 25% against measured oxides. That one was 1.6 to 1.8 times too high for five of nine films with much La or Zr, and only 0.4 to 0.6 of the four highest measured constants, those of Nb₂O₅, SrTa₂O₆, LaLuO₃ and a bismuth borate.", "electronic_dielectric_constant": 2.21, "static_dielectric_constant": 4.2, "mean_born_charges_e": {"Al": 2.7, "B": 2.23, "O": -1.59, "Si": 3.22, "Zn": 1.87}}, "run_times": ["r²SCAN+rVV10 relaxation, perturbation theory with a field and Allen–Feldman sums in our DFT code (101 atoms): 455 s on 16 vCPUs (AMD EPYC)."]}